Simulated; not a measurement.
{"material": "amorphous Tm₀.₅Zn₀.₅O₀.₉₁N₀.₂₃ on 4H-SiC", "family": "amorphous insulators on GaN and silicon carbide", "design": {"channel": "4H-SiC", "host": "Tm", "guest": "Zn", "share": 0.5, "nitrogen": 0.2}, "what": "one periodic stack of amorphous Tm₀.₅Zn₀.₅O₀.₉₁N₀.₂₃ and 4H-SiC(0001), with two interfaces", "formula": "Tm26Zn26C120H24N14O56Si120", "method": "Quenched from the melt with the learned potential PET-MAD, and partly relaxed in r²SCAN (our DFT code) with the channel's inner planes held. The barriers use this stack's line-up, HSE06 edges for the channel, and dielectric-dependent PBE0 edges for the vibrating glass. The channel is two mirrored halves, whose backs are capped with hydrogen and face each other across a gap.", "check_against_measurements": {"summary": "Barriers for holes were compared with 18 photoemission values from three groups, mostly of simple oxides on GaN. A change of insulator within one group's values was 0.63 eV off, against 1.03 eV for predicting no change, but among the metal oxides alone it was hardly better than predicting no change. Barriers for electrons failed the same check (1.6 eV off, no better than no change), and oxynitrides, the interface's own dipole and the other properties are unchecked.", "properties": {"barrier for holes": {"bar": "missed, with an error in a change of 0.63 eV, where 0.5 was allowed and predicting no change gives 1.03", "least_change_taken_as_resolved": "0.65 eV"}}, "failed": {"barrier for electrons": "an error in a change of 1.63 eV, against a bar of 0.50 and 1.60 for predicting no change"}}, "known_limit": "Against 12 measured cases on GaN and SiC, ten of this method's conduction edges were within about 0.8 eV, as often high as low. MgO's was about 3 eV too low, and that of an oxide of Al and Ti 1.5 eV too high. So a change in the barrier for electrons between insulators was no better than predicting none. Where our DFT code holds a lanthanide's 4f shell in the core, it uses pslibrary's PAW files with an added f projector. That projector was set by agreement with VASP, so a repeat in VASP isn't wholly independent.", "caveats": ["The learned potential treated Tm as Lu. DFT has Tm with its 4f shell in the core, so the edges leave out any 4f levels.", "By our own rule, a cell is partly crystallised if its cations' strongest Bragg peak is over half a perfect crystal's. Glassy ones have 0.15 to 0.4 of it, and some lie between.", "The hybrid's gaps of these glasses can miss those of real films by about 2 eV either way. Silica's is 9.9 eV against a measured 8.9 (Afanas'ev and Stesmans, 2000), and MgO's barriers on GaN are 2.3 eV for holes and 0.1 for electrons, against a measured 1.2 and 2.8 (Supardan and colleagues, 2019)."], "quench_ps": 14.1, "partly_crystallised": false, "strongest_bragg_peak_of_the_cations": 0.174, "barriers_ev": {"electrons": -0.868, "holes": 1.05}, "r2scan_gap_at_one_k_point_ev": 0.114, "largest_force_left_ev_angstrom": 0.429, "structure_from_learned_potential": {"lattice_angstrom": [[9.228, 5.328, 0.0], [-9.228, 5.328, 0.0], [0.0, 0.0, 46.818]], "sites_fractional": [["Si", 0.9989, 0.5012, 0.5857], ["Si", 0.166, 0.84, 0.5882], ["Si", 0.999, 0.0006, 0.5835], ["Si", 0.1654, 0.3357, 0.5866], ["Si", 0.3381, 0.6771, 0.59], ["Si", 0.3331, 0.1717, 0.5862], ["Si", 0.5019, 0.5079, 0.5873], ["Si", 0.6719, 0.8395, 0.5823], ["Si", 0.4993, 0.0057, 0.5871], ["Si", 0.6662, 0.3374, 0.5852], ["Si", 0.8336, 0.6693, 0.5832], ["Si", 0.8329, 0.1724, 0.5832], ["C", 0.1679, 0.6712, 0.5741], ["C", 0.3332, 0.0042, 0.5728], ["C", 0.1668, 0.1694, 0.5718], ["C", 0.3337, 0.5064, 0.5738], ["C", 0.5019, 0.8395, 0.5724], ["C", 0.4998, 0.3384, 0.5725], ["C", 0.6668, 0.6697, 0.5706], ["C", 0.8362, 0.007, 0.57], ["C", 0.6647, 0.1699, 0.5716], ["C", 0.8336, 0.5014, 0.5711], ["C", 0.0008, 0.8356, 0.5709], ["C", 0.0008, 0.3375, 0.5713], ["Si", 0.1674, 0.6677, 0.533], ["Si", 0.3331, 0.0004, 0.5324], ["Si", 0.1672, 0.1676, 0.5318], ["Si", 0.3332, 0.5015, 0.533], ["Si", 0.4991, 0.8339, 0.5322], ["Si", 0.4996, 0.3342, 0.5321], ["Si", 0.6659, 0.6664, 0.5312], ["Si", 0.8339, 0.0012, 0.5307], ["Si", 0.6655, 0.1668, 0.5316], ["Si", 0.8335, 0.4999, 0.5314], ["Si", 0.0009, 0.8336, 0.5314], ["Si", 0.001, 0.3345, 0.5315], ["C", 0.1667, 0.5, 0.5182], ["C", 0.3333, 0.8333, 0.5182], ["C", 0.1667, 1.0, 0.5182], ["C", 0.3333, 0.3333, 0.5182], ["C", 0.5, 0.6667, 0.5182], ["C", 0.5, 0.1667, 0.5182], ["C", 0.6667, 0.5, 0.5182], ["C", 0.8333, 0.8333, 0.5182], ["C", 0.6667, 1.0, 0.5182], ["C", 0.8333, 0.3333, 0.5182], ["C", 0.0, 0.6667, 0.5182], ["C", 0.0, 0.1667, 0.5182], ["Si", 0.1667, 0.5, 0.4778], ["Si", 0.3333, 0.8333, 0.4778], ["Si", 0.1667, 1.0, 0.4778], ["Si", 0.3333, 0.3333, 0.4778], ["Si", 0.5, 0.6667, 0.4778], ["Si", 0.5, 0.1667, 0.4778], ["Si", 0.6667, 0.5, 0.4778], ["Si", 0.8333, 0.8333, 0.4778], ["Si", 0.6667, 1.0, 0.4778], ["Si", 0.8333, 0.3333, 0.4778], ["Si", 0.0, 0.6667, 0.4778], ["Si", 0.0, 0.1667, 0.4778], ["C", 0.1667, 0.6667, 0.4643], ["C", 0.3333, 0.0, 0.4643], ["C", 0.1667, 0.1667, 0.4643], ["C", 0.3333, 0.5, 0.4643], ["C", 0.5, 0.8333, 0.4643], ["C", 0.5, 0.3333, 0.4643], ["C", 0.6667, 0.6667, 0.4643], ["C", 0.8333, 0.0, 0.4643], ["C", 0.6667, 0.1667, 0.4643], ["C", 0.8333, 0.5, 0.4643], ["C", 0.0, 0.8333, 0.4643], ["C", 0.0, 0.3333, 0.4643], ["Si", 0.1667, 0.6667, 0.424], ["Si", 0.3333, 0.0, 0.424], ["Si", 0.1667, 0.1667, 0.424], ["Si", 0.3333, 0.5, 0.424], ["Si", 0.5, 0.8333, 0.424], ["Si", 0.5, 0.3333, 0.424], ["Si", 0.6667, 0.6667, 0.424], ["Si", 0.8333, 0.0, 0.424], ["Si", 0.6667, 0.1667, 0.424], ["Si", 0.8333, 0.5, 0.424], ["Si", 0.0, 0.8333, 0.424], ["Si", 0.0, 0.3333, 0.424], ["C", 1.0, 0.5, 0.4107], ["C", 0.1667, 0.8333, 0.4107], ["C", 0.0, 0.0, 0.4107], ["C", 0.1667, 0.3333, 0.4107], ["C", 0.3333, 0.6667, 0.4107], ["C", 0.3333, 0.1667, 0.4107], ["C", 0.5, 0.5, 0.4107], ["C", 0.6667, 0.8333, 0.4107], ["C", 0.5, 1.0, 0.4107], ["C", 0.6667, 0.3333, 0.4107], ["C", 0.8333, 0.6667, 0.4107], ["C", 0.8333, 0.1667, 0.4107], ["Si", 1.0, 0.5, 0.3702], ["Si", 0.1667, 0.8333, 0.3702], ["Si", 0.0, 0.0, 0.3702], ["Si", 0.1667, 0.3333, 0.3702], ["Si", 0.3333, 0.6667, 0.3702], ["Si", 0.3333, 0.1667, 0.3702], ["Si", 0.5, 0.5, 0.3702], ["Si", 0.6667, 0.8333, 0.3702], ["Si", 0.5, 1.0, 0.3702], ["Si", 0.6667, 0.3333, 0.3702], ["Si", 0.8333, 0.6667, 0.3702], ["Si", 0.8333, 0.1667, 0.3702], ["C", 0.1667, 0.6667, 0.3567], ["C", 0.3333, 0.0, 0.3567], ["C", 0.1667, 0.1667, 0.3567], ["C", 0.3333, 0.5, 0.3567], ["C", 0.5, 0.8333, 0.3567], ["C", 0.5, 0.3333, 0.3567], ["C", 0.6667, 0.6667, 0.3567], ["C", 0.8333, 0.0, 0.3567], ["C", 0.6667, 0.1667, 0.3567], ["C", 0.8333, 0.5, 0.3567], ["C", 0.0, 0.8333, 0.3567], ["C", 0.0, 0.3333, 0.3567], ["H", 0.1667, 0.6667, 0.3339], ["H", 0.3333, 0.0, 0.3339], ["H", 0.1667, 0.1667, 0.3339], ["H", 0.3333, 0.5, 0.3339], ["H", 0.5, 0.8333, 0.3339], ["H", 0.5, 0.3333, 0.3339], ["H", 0.6667, 0.6667, 0.3339], ["H", 0.8333, 0.0, 0.3339], ["H", 0.6667, 0.1667, 0.3339], ["H", 0.8333, 0.5, 0.3339], ["H", 0.0, 0.8333, 0.3339], ["H", 0.0, 0.3333, 0.3339], ["Si", 0.9997, 0.4998, 0.9975], ["Si", 0.1663, 0.8328, 0.9991], ["Si", 0.0001, 0.003, 0.9999], ["Si", 0.17, 0.3342, 0.0002], ["Si", 0.3347, 0.6685, 0.9994], ["Si", 0.3344, 0.165, 0.0011], ["Si", 0.5007, 0.5002, 0.9988], ["Si", 0.6658, 0.8348, 0.997], ["Si", 0.4989, 0.0013, 0.0004], ["Si", 0.6667, 0.3321, 0.0015], ["Si", 0.8315, 0.6671, 0.0005], ["Si", 0.8306, 0.1641, 0.0003], ["C", 0.1657, 0.6656, 0.0123], ["C", 0.3311, 0.9975, 0.0138], ["C", 0.1676, 0.1676, 0.0135], ["C", 0.3349, 0.5014, 0.0127], ["C", 0.5008, 0.8342, 0.0128], ["C", 0.5002, 0.3345, 0.0138], ["C", 0.665, 0.6677, 0.0125], ["C", 0.8318, 0.9987, 0.013], ["C", 0.6664, 0.1657, 0.0142], ["C", 0.8351, 0.501, 0.0131], ["C", 0.0003, 0.8345, 0.0128], ["C", 0.0006, 0.3336, 0.0122], ["Si", 0.1663, 0.6664, 0.0532], ["Si", 0.3327, 0.9991, 0.0539], ["Si", 0.1666, 0.1668, 0.0539], ["Si", 0.3339, 0.5004, 0.0535], ["Si", 0.5005, 0.8334, 0.0533], ["Si", 0.5001, 0.334, 0.0539], ["Si", 0.666, 0.667, 0.0533], ["Si", 0.8325, 0.9992, 0.0535], ["Si", 0.6666, 0.1662, 0.0541], ["Si", 0.8342, 0.5004, 0.0536], ["Si", 0.0002, 0.8337, 0.0535], ["Si", 0.0002, 0.3338, 0.0533], ["C", 0.1667, 0.5, 0.0671], ["C", 0.3333, 0.8333, 0.0671], ["C", 0.1667, 1.0, 0.0671], ["C", 0.3333, 0.3333, 0.0671], ["C", 0.5, 0.6667, 0.0671], ["C", 0.5, 0.1667, 0.0671], ["C", 0.6667, 0.5, 0.0671], ["C", 0.8333, 0.8333, 0.0671], ["C", 0.6667, 1.0, 0.0671], ["C", 0.8333, 0.3333, 0.0671], ["C", 0.0, 0.6667, 0.0671], ["C", 0.0, 0.1667, 0.0671], ["Si", 0.1667, 0.5, 0.1076], ["Si", 0.3333, 0.8333, 0.1076], ["Si", 0.1667, 1.0, 0.1076], ["Si", 0.3333, 0.3333, 0.1076], ["Si", 0.5, 0.6667, 0.1076], ["Si", 0.5, 0.1667, 0.1076], ["Si", 0.6667, 0.5, 0.1076], ["Si", 0.8333, 0.8333, 0.1076], ["Si", 0.6667, 1.0, 0.1076], ["Si", 0.8333, 0.3333, 0.1076], ["Si", 0.0, 0.6667, 0.1076], ["Si", 0.0, 0.1667, 0.1076], ["C", 0.1667, 0.6667, 0.121], ["C", 0.3333, 0.0, 0.121], ["C", 0.1667, 0.1667, 0.121], ["C", 0.3333, 0.5, 0.121], ["C", 0.5, 0.8333, 0.121], ["C", 0.5, 0.3333, 0.121], ["C", 0.6667, 0.6667, 0.121], ["C", 0.8333, 0.0, 0.121], ["C", 0.6667, 0.1667, 0.121], ["C", 0.8333, 0.5, 0.121], ["C", 0.0, 0.8333, 0.121], ["C", 0.0, 0.3333, 0.121], ["Si", 0.1667, 0.6667, 0.1614], ["Si", 0.3333, 0.0, 0.1614], ["Si", 0.1667, 0.1667, 0.1614], ["Si", 0.3333, 0.5, 0.1614], ["Si", 0.5, 0.8333, 0.1614], ["Si", 0.5, 0.3333, 0.1614], ["Si", 0.6667, 0.6667, 0.1614], ["Si", 0.8333, 0.0, 0.1614], ["Si", 0.6667, 0.1667, 0.1614], ["Si", 0.8333, 0.5, 0.1614], ["Si", 0.0, 0.8333, 0.1614], ["Si", 0.0, 0.3333, 0.1614], ["C", 1.0, 0.5, 0.1747], ["C", 0.1667, 0.8333, 0.1747], ["C", 0.0, 0.0, 0.1747], ["C", 0.1667, 0.3333, 0.1747], ["C", 0.3333, 0.6667, 0.1747], ["C", 0.3333, 0.1667, 0.1747], ["C", 0.5, 0.5, 0.1747], ["C", 0.6667, 0.8333, 0.1747], ["C", 0.5, 1.0, 0.1747], ["C", 0.6667, 0.3333, 0.1747], ["C", 0.8333, 0.6667, 0.1747], ["C", 0.8333, 0.1667, 0.1747], ["Si", 1.0, 0.5, 0.2151], ["Si", 0.1667, 0.8333, 0.2151], ["Si", 0.0, 0.0, 0.2151], ["Si", 0.1667, 0.3333, 0.2151], ["Si", 0.3333, 0.6667, 0.2151], ["Si", 0.3333, 0.1667, 0.2151], ["Si", 0.5, 0.5, 0.2151], ["Si", 0.6667, 0.8333, 0.2151], ["Si", 0.5, 1.0, 0.2151], ["Si", 0.6667, 0.3333, 0.2151], ["Si", 0.8333, 0.6667, 0.2151], ["Si", 0.8333, 0.1667, 0.2151], ["C", 0.1667, 0.6667, 0.2286], ["C", 0.3333, 0.0, 0.2286], ["C", 0.1667, 0.1667, 0.2286], ["C", 0.3333, 0.5, 0.2286], ["C", 0.5, 0.8333, 0.2286], ["C", 0.5, 0.3333, 0.2286], ["C", 0.6667, 0.6667, 0.2286], ["C", 0.8333, 0.0, 0.2286], ["C", 0.6667, 0.1667, 0.2286], ["C", 0.8333, 0.5, 0.2286], ["C", 0.0, 0.8333, 0.2286], ["C", 0.0, 0.3333, 0.2286], ["H", 0.1667, 0.6667, 0.2514], ["H", 0.3333, 0.0, 0.2514], ["H", 0.1667, 0.1667, 0.2514], ["H", 0.3333, 0.5, 0.2514], ["H", 0.5, 0.8333, 0.2514], ["H", 0.5, 0.3333, 0.2514], ["H", 0.6667, 0.6667, 0.2514], ["H", 0.8333, 0.0, 0.2514], ["H", 0.6667, 0.1667, 0.2514], ["H", 0.8333, 0.5, 0.2514], ["H", 0.0, 0.8333, 0.2514], ["H", 0.0, 0.3333, 0.2514], ["N", 0.1574, 0.8497, 0.6242], ["Zn", 0.5623, 0.2637, 0.8341], ["O", 0.4952, 0.0111, 0.9657], ["O", 0.3763, 0.8016, 0.8496], ["O", 0.0907, 0.6495, 0.8236], ["O", 0.5648, 0.822, 0.7408], ["Zn", 0.7662, 0.148, 0.809], ["O", 0.5272, 0.344, 0.6794], ["O", 0.0197, 0.1151, 0.7749], ["O", 0.5375, 0.0452, 0.9097], ["O", 0.8945, 0.8503, 0.7407], ["N", 0.662, 0.8355, 0.9599], ["O", 0.3694, 0.3034, 0.7933], ["Tm", 0.5114, 0.189, 0.9374], ["Zn", 0.0084, 0.8472, 0.9466], ["Zn", 0.0198, 0.8575, 0.8198], ["O", 0.7812, 0.0664, 0.8551], ["O", 0.4982, 0.0086, 0.622], ["Tm", 0.218, 0.1091, 0.7717], ["O", 0.8248, 0.2833, 0.6809], ["O", 0.5656, 0.7783, 0.8995], ["Zn", 0.8256, 0.4914, 0.9462], ["O", 0.4933, 0.6274, 0.8339], ["O", 0.6644, 0.336, 0.62], ["Tm", 0.9907, 0.6607, 0.6452], ["Tm", 0.0339, 0.3207, 0.7709], ["Tm", 0.66, 0.5265, 0.7062], ["Zn", 0.8021, 0.6676, 0.7602], ["Zn", 0.1558, 0.3339, 0.6381], ["O", 0.2583, 0.6983, 0.9061], ["O", 0.7503, 0.5609, 0.7951], ["Tm", 0.5696, 0.3474, 0.771], ["Tm", 0.4356, 0.9349, 0.7422], ["O", 0.8752, 0.8207, 0.9162], ["Tm", 0.8, 0.9749, 0.7589], ["O", 0.0645, 0.1484, 0.6654], ["O", 0.9575, 0.4837, 0.7715], ["Zn", 0.1661, 0.5524, 0.6916], ["O", 0.8776, 0.5931, 0.7261], ["Tm", 0.8671, 0.0502, 0.6456], ["N", 0.5617, 0.4218, 0.8515], ["Tm", 0.1397, 0.6958, 0.7768], ["O", 0.8307, 0.16, 0.9651], ["Tm", 0.9527, 0.9461, 0.8793], ["Zn", 0.4996, 0.3442, 0.6402], ["O", 0.9424, 0.1422, 0.9082], ["Zn", 0.4717, 0.769, 0.8084], ["Tm", 0.3204, 0.8935, 0.6594], ["O", 0.3414, 0.1645, 0.9665], ["Zn", 0.6937, 0.6205, 0.8334], ["N", 0.6793, 0.9262, 0.6704], ["Tm", 0.2967, 0.1315, 0.8736], ["Zn", 0.5415, 0.8608, 0.6385], ["O", 0.0019, 0.0083, 0.9648], ["Tm", 0.1401, 0.2752, 0.7024], ["O", 0.6362, 0.3334, 0.7291], ["O", 0.857, 0.6967, 0.6754], ["O", 0.138, 0.7038, 0.6804], ["O", 0.9902, 0.9947, 0.618], ["Tm", 0.9998, 0.303, 0.9408], ["Zn", 0.6612, 0.0921, 0.6871], ["O", 0.8316, 0.1823, 0.7476], ["O", 0.6847, 0.4687, 0.9185], ["Zn", 0.4546, 0.62, 0.7607], ["Tm", 0.5688, 0.9827, 0.8707], ["O", 0.4217, 0.1183, 0.7556], ["Tm", 0.8742, 0.4643, 0.8162], ["O", 0.1202, 0.1528, 0.8597], ["O", 0.6685, 0.3272, 0.9669], ["N", 0.3554, 0.7018, 0.6263], ["O", 0.3358, 0.6763, 0.9643], ["Zn", 0.1724, 0.5107, 0.8195], ["Tm", 0.6657, 0.6615, 0.9335], ["N", 0.9709, 0.3156, 0.8166], ["O", 0.1774, 0.3335, 0.9643], ["Zn", 0.391, 0.5634, 0.6483], ["O", 0.6696, 0.2639, 0.8025], ["Tm", 0.9977, 0.2588, 0.8611], ["O", 0.0846, 0.4163, 0.7255], ["O", 0.3674, 0.2386, 0.9117], ["N", 0.5152, 0.5194, 0.6234], ["O", 0.8331, 0.1808, 0.618], ["Zn", 0.8062, 0.3203, 0.642], ["Tm", 0.8568, 0.3784, 0.7263], ["Zn", 0.4203, 0.4273, 0.8243], ["O", 0.4474, 0.0792, 0.8506], ["O", 0.1602, 0.8266, 0.9633], ["N", 0.1828, 0.9151, 0.7975], ["O", 0.8931, 0.4988, 0.8647], ["Tm", 0.0362, 0.8052, 0.7104], ["O", 0.2498, 0.2066, 0.7288], ["Tm", 0.6977, 0.6995, 0.6475], ["O", 0.6987, 0.8545, 0.6168], ["Zn", 0.1655, 0.6592, 0.9433], ["Zn", 0.7676, 0.9123, 0.8258], ["N", 0.6583, 0.9419, 0.7975], ["Zn", 0.8356, 0.9911, 0.9412], ["Zn", 0.1558, 0.0314, 0.6434], ["O", 0.2151, 0.997, 0.681], ["O", 0.5774, 0.5476, 0.7484], ["O", 0.8287, 0.6669, 0.9651], ["Tm", 0.1104, 0.6789, 0.8703], ["O", 0.4978, 0.4964, 0.9633], ["N", 0.8549, 0.8121, 0.8408], ["Zn", 0.3098, 0.9194, 0.8261], ["O", 0.9806, 0.4864, 0.6208], ["O", 0.8331, 0.6662, 0.6176], ["Tm", 0.4849, 0.8499, 0.9365], ["O", 0.2074, 0.8138, 0.7382], ["Zn", 0.7114, 0.463, 0.8796], ["Tm", 0.3873, 0.6354, 0.8736], ["Zn", 0.3322, 0.3188, 0.9457], ["N", 0.9964, 0.4938, 0.9596], ["O", 0.1712, 0.4859, 0.8621], ["N", 0.4678, 0.9994, 0.6988], ["N", 0.2348, 0.4446, 0.6723], ["O", 0.3296, 0.1793, 0.6211], ["N", 0.3025, 0.622, 0.7843], ["Tm", 0.4116, 0.1715, 0.7079], ["O", 0.1342, 0.9019, 0.8756], ["Zn", 0.5921, 0.8019, 0.702], ["O", 0.5552, 0.6257, 0.6833]]}, "structure_after_r2scan": {"lattice_angstrom": [[9.228, 5.328, 0.0], [-9.228, 5.328, 0.0], [0.0, 0.0, 46.818]], "sites_fractional": [["Si", 0.9955, 0.4933, 0.5853], ["Si", 0.1635, 0.8334, 0.5879], ["Si", 0.9983, 0.9978, 0.5845], ["Si", 0.1634, 0.3301, 0.5858], ["Si", 0.3375, 0.6727, 0.5889], ["Si", 0.3302, 0.1658, 0.5862], ["Si", 0.5013, 0.5038, 0.587], ["Si", 0.6731, 0.8362, 0.5827], ["Si", 0.4978, 0.001, 0.5874], ["Si", 0.6643, 0.334, 0.5862], ["Si", 0.8313, 0.6666, 0.5833], ["Si", 0.8319, 0.1655, 0.5834], ["C", 0.1656, 0.665, 0.5741], ["C", 0.3316, 0.9991, 0.5731], ["C", 0.1657, 0.1645, 0.5717], ["C", 0.3327, 0.5019, 0.5736], ["C", 0.5019, 0.8362, 0.5728], ["C", 0.498, 0.3336, 0.573], ["C", 0.6648, 0.6658, 0.5707], ["C", 0.8358, 0.0026, 0.5702], ["C", 0.6638, 0.1667, 0.5726], ["C", 0.8314, 0.4981, 0.5717], ["C", 0.9992, 0.8326, 0.5714], ["C", 0.9988, 0.3316, 0.5711], ["Si", 0.1669, 0.6666, 0.5327], ["Si", 0.3329, 0.9997, 0.5324], ["Si", 0.1665, 0.1666, 0.5316], ["Si", 0.333, 0.5011, 0.5324], ["Si", 0.4996, 0.8336, 0.5321], ["Si", 0.4997, 0.3337, 0.5321], ["Si", 0.6658, 0.6659, 0.5311], ["Si", 0.8343, 0.0007, 0.5307], ["Si", 0.6655, 0.1665, 0.5319], ["Si", 0.8329, 0.4993, 0.5316], ["Si", 0.0007, 0.8335, 0.5315], ["Si", 0.0002, 0.3333, 0.5312], ["C", 0.1667, 0.5, 0.5182], ["C", 0.3333, 0.8333, 0.5182], ["C", 0.1667, 1.0, 0.5182], ["C", 0.3333, 0.3333, 0.5182], ["C", 0.5, 0.6667, 0.5182], ["C", 0.5, 0.1667, 0.5182], ["C", 0.6667, 0.5, 0.5182], ["C", 0.8333, 0.8333, 0.5182], ["C", 0.6667, 1.0, 0.5182], ["C", 0.8333, 0.3333, 0.5182], ["C", 0.0, 0.6667, 0.5182], ["C", 0.0, 0.1667, 0.5182], ["Si", 0.1667, 0.5, 0.4778], ["Si", 0.3333, 0.8333, 0.4778], ["Si", 0.1667, 1.0, 0.4778], ["Si", 0.3333, 0.3333, 0.4778], ["Si", 0.5, 0.6667, 0.4778], ["Si", 0.5, 0.1667, 0.4778], ["Si", 0.6667, 0.5, 0.4778], ["Si", 0.8333, 0.8333, 0.4778], ["Si", 0.6667, 1.0, 0.4778], ["Si", 0.8333, 0.3333, 0.4778], ["Si", 0.0, 0.6667, 0.4778], ["Si", 0.0, 0.1667, 0.4778], ["C", 0.1667, 0.6667, 0.4643], ["C", 0.3333, 0.0, 0.4643], ["C", 0.1667, 0.1667, 0.4643], ["C", 0.3333, 0.5, 0.4643], ["C", 0.5, 0.8333, 0.4643], ["C", 0.5, 0.3333, 0.4643], ["C", 0.6667, 0.6667, 0.4643], ["C", 0.8333, 0.0, 0.4643], ["C", 0.6667, 0.1667, 0.4643], ["C", 0.8333, 0.5, 0.4643], ["C", 0.0, 0.8333, 0.4643], ["C", 0.0, 0.3333, 0.4643], ["Si", 0.1667, 0.6667, 0.424], ["Si", 0.3333, 0.0, 0.424], ["Si", 0.1667, 0.1667, 0.424], ["Si", 0.3333, 0.5, 0.424], ["Si", 0.5, 0.8333, 0.424], ["Si", 0.5, 0.3333, 0.424], ["Si", 0.6667, 0.6667, 0.424], ["Si", 0.8333, 0.0, 0.424], ["Si", 0.6667, 0.1667, 0.424], ["Si", 0.8333, 0.5, 0.424], ["Si", 0.0, 0.8333, 0.424], ["Si", 0.0, 0.3333, 0.424], ["C", 1.0, 0.5, 0.4107], ["C", 0.1667, 0.8333, 0.4107], ["C", 0.0, 0.0, 0.4107], ["C", 0.1667, 0.3333, 0.4107], ["C", 0.3333, 0.6667, 0.4107], ["C", 0.3333, 0.1667, 0.4107], ["C", 0.5, 0.5, 0.4107], ["C", 0.6667, 0.8333, 0.4107], ["C", 0.5, 1.0, 0.4107], ["C", 0.6667, 0.3333, 0.4107], ["C", 0.8333, 0.6667, 0.4107], ["C", 0.8333, 0.1667, 0.4107], ["Si", 1.0, 0.5, 0.3702], ["Si", 0.1667, 0.8333, 0.3702], ["Si", 0.0, 0.0, 0.3702], ["Si", 0.1667, 0.3333, 0.3702], ["Si", 0.3333, 0.6667, 0.3702], ["Si", 0.3333, 0.1667, 0.3702], ["Si", 0.5, 0.5, 0.3702], ["Si", 0.6667, 0.8333, 0.3702], ["Si", 0.5, 1.0, 0.3702], ["Si", 0.6667, 0.3333, 0.3702], ["Si", 0.8333, 0.6667, 0.3702], ["Si", 0.8333, 0.1667, 0.3702], ["C", 0.1667, 0.6667, 0.3567], ["C", 0.3333, 0.0, 0.3567], ["C", 0.1667, 0.1667, 0.3567], ["C", 0.3333, 0.5, 0.3567], ["C", 0.5, 0.8333, 0.3567], ["C", 0.5, 0.3333, 0.3567], ["C", 0.6667, 0.6667, 0.3567], ["C", 0.8333, 0.0, 0.3567], ["C", 0.6667, 0.1667, 0.3567], ["C", 0.8333, 0.5, 0.3567], ["C", 0.0, 0.8333, 0.3567], ["C", 0.0, 0.3333, 0.3567], ["H", 0.1667, 0.6667, 0.3339], ["H", 0.3333, 0.0, 0.3339], ["H", 0.1667, 0.1667, 0.3339], ["H", 0.3333, 0.5, 0.3339], ["H", 0.5, 0.8333, 0.3339], ["H", 0.5, 0.3333, 0.3339], ["H", 0.6667, 0.6667, 0.3339], ["H", 0.8333, 0.0, 0.3339], ["H", 0.6667, 0.1667, 0.3339], ["H", 0.8333, 0.5, 0.3339], ["H", 0.0, 0.8333, 0.3339], ["H", 0.0, 0.3333, 0.3339], ["Si", 0.9985, 0.5004, 0.9987], ["Si", 0.168, 0.8332, 0.9993], ["Si", 0.0022, 0.0038, 0.9998], ["Si", 0.1709, 0.3346, 0.0002], ["Si", 0.3345, 0.668, 0.0001], ["Si", 0.3355, 0.1649, 0.0013], ["Si", 0.502, 0.5011, 0.9989], ["Si", 0.6713, 0.8372, 0.9974], ["Si", 0.5011, 0.0017, 0.0013], ["Si", 0.6664, 0.3321, 0.0012], ["Si", 0.8322, 0.6664, 0.0006], ["Si", 0.8361, 0.1688, 0.9998], ["C", 0.1665, 0.6665, 0.0128], ["C", 0.3327, 0.9979, 0.014], ["C", 0.169, 0.1679, 0.0135], ["C", 0.3359, 0.5016, 0.0129], ["C", 0.5027, 0.8342, 0.0129], ["C", 0.5007, 0.3347, 0.0137], ["C", 0.6667, 0.6684, 0.0126], ["C", 0.835, 0.0017, 0.013], ["C", 0.669, 0.1672, 0.0139], ["C", 0.8335, 0.5003, 0.0135], ["C", 0.0013, 0.8345, 0.0127], ["C", 0.0031, 0.3356, 0.0128], ["Si", 0.1664, 0.6665, 0.0534], ["Si", 0.3327, 0.9991, 0.054], ["Si", 0.1668, 0.1669, 0.0538], ["Si", 0.334, 0.5003, 0.0535], ["Si", 0.501, 0.8334, 0.0534], ["Si", 0.5002, 0.3341, 0.0538], ["Si", 0.6662, 0.667, 0.0533], ["Si", 0.8331, 0.9999, 0.0533], ["Si", 0.6673, 0.1665, 0.0539], ["Si", 0.8336, 0.5001, 0.0537], ["Si", 0.0004, 0.8336, 0.0534], ["Si", 0.0007, 0.334, 0.0534], ["C", 0.1667, 0.5, 0.0671], ["C", 0.3333, 0.8333, 0.0671], ["C", 0.1667, 1.0, 0.0671], ["C", 0.3333, 0.3333, 0.0671], ["C", 0.5, 0.6667, 0.0671], ["C", 0.5, 0.1667, 0.0671], ["C", 0.6667, 0.5, 0.0671], ["C", 0.8333, 0.8333, 0.0671], ["C", 0.6667, 1.0, 0.0671], ["C", 0.8333, 0.3333, 0.0671], ["C", 0.0, 0.6667, 0.0671], ["C", 0.0, 0.1667, 0.0671], ["Si", 0.1667, 0.5, 0.1076], ["Si", 0.3333, 0.8333, 0.1076], ["Si", 0.1667, 1.0, 0.1076], ["Si", 0.3333, 0.3333, 0.1076], ["Si", 0.5, 0.6667, 0.1076], ["Si", 0.5, 0.1667, 0.1076], ["Si", 0.6667, 0.5, 0.1076], ["Si", 0.8333, 0.8333, 0.1076], ["Si", 0.6667, 1.0, 0.1076], ["Si", 0.8333, 0.3333, 0.1076], ["Si", 0.0, 0.6667, 0.1076], ["Si", 0.0, 0.1667, 0.1076], ["C", 0.1667, 0.6667, 0.121], ["C", 0.3333, 0.0, 0.121], ["C", 0.1667, 0.1667, 0.121], ["C", 0.3333, 0.5, 0.121], ["C", 0.5, 0.8333, 0.121], ["C", 0.5, 0.3333, 0.121], ["C", 0.6667, 0.6667, 0.121], ["C", 0.8333, 0.0, 0.121], ["C", 0.6667, 0.1667, 0.121], ["C", 0.8333, 0.5, 0.121], ["C", 0.0, 0.8333, 0.121], ["C", 0.0, 0.3333, 0.121], ["Si", 0.1667, 0.6667, 0.1614], ["Si", 0.3333, 0.0, 0.1614], ["Si", 0.1667, 0.1667, 0.1614], ["Si", 0.3333, 0.5, 0.1614], ["Si", 0.5, 0.8333, 0.1614], ["Si", 0.5, 0.3333, 0.1614], ["Si", 0.6667, 0.6667, 0.1614], ["Si", 0.8333, 0.0, 0.1614], ["Si", 0.6667, 0.1667, 0.1614], ["Si", 0.8333, 0.5, 0.1614], ["Si", 0.0, 0.8333, 0.1614], ["Si", 0.0, 0.3333, 0.1614], ["C", 1.0, 0.5, 0.1747], ["C", 0.1667, 0.8333, 0.1747], ["C", 0.0, 0.0, 0.1747], ["C", 0.1667, 0.3333, 0.1747], ["C", 0.3333, 0.6667, 0.1747], ["C", 0.3333, 0.1667, 0.1747], ["C", 0.5, 0.5, 0.1747], ["C", 0.6667, 0.8333, 0.1747], ["C", 0.5, 1.0, 0.1747], ["C", 0.6667, 0.3333, 0.1747], ["C", 0.8333, 0.6667, 0.1747], ["C", 0.8333, 0.1667, 0.1747], ["Si", 1.0, 0.5, 0.2151], ["Si", 0.1667, 0.8333, 0.2151], ["Si", 0.0, 0.0, 0.2151], ["Si", 0.1667, 0.3333, 0.2151], ["Si", 0.3333, 0.6667, 0.2151], ["Si", 0.3333, 0.1667, 0.2151], ["Si", 0.5, 0.5, 0.2151], ["Si", 0.6667, 0.8333, 0.2151], ["Si", 0.5, 1.0, 0.2151], ["Si", 0.6667, 0.3333, 0.2151], ["Si", 0.8333, 0.6667, 0.2151], ["Si", 0.8333, 0.1667, 0.2151], ["C", 0.1667, 0.6667, 0.2286], ["C", 0.3333, 0.0, 0.2286], ["C", 0.1667, 0.1667, 0.2286], ["C", 0.3333, 0.5, 0.2286], ["C", 0.5, 0.8333, 0.2286], ["C", 0.5, 0.3333, 0.2286], ["C", 0.6667, 0.6667, 0.2286], ["C", 0.8333, 0.0, 0.2286], ["C", 0.6667, 0.1667, 0.2286], ["C", 0.8333, 0.5, 0.2286], ["C", 0.0, 0.8333, 0.2286], ["C", 0.0, 0.3333, 0.2286], ["H", 0.1667, 0.6667, 0.2514], ["H", 0.3333, 0.0, 0.2514], ["H", 0.1667, 0.1667, 0.2514], ["H", 0.3333, 0.5, 0.2514], ["H", 0.5, 0.8333, 0.2514], ["H", 0.5, 0.3333, 0.2514], ["H", 0.6667, 0.6667, 0.2514], ["H", 0.8333, 0.0, 0.2514], ["H", 0.6667, 0.1667, 0.2514], ["H", 0.8333, 0.5, 0.2514], ["H", 0.0, 0.8333, 0.2514], ["H", 0.0, 0.3333, 0.2514], ["N", 0.1519, 0.8318, 0.6244], ["Zn", 0.5188, 0.1873, 0.8269], ["O", 0.4988, 0.008, 0.9664], ["O", 0.3584, 0.7392, 0.8523], ["O", 0.0627, 0.5689, 0.8225], ["O", 0.5468, 0.7628, 0.741], ["Zn", 0.7473, 0.0831, 0.8041], ["O", 0.4421, 0.2973, 0.6821], ["O", 0.998, 0.0459, 0.7763], ["O", 0.5211, 0.0163, 0.909], ["O", 0.881, 0.7875, 0.7427], ["N", 0.6757, 0.8409, 0.9603], ["O", 0.3575, 0.2258, 0.7967], ["Tm", 0.5095, 0.1734, 0.9381], ["Zn", 0.0076, 0.8451, 0.9472], ["Zn", 0.9833, 0.7696, 0.8151], ["O", 0.7698, 0.9795, 0.8594], ["O", 0.4926, 0.9951, 0.6229], ["Tm", 0.1951, 0.039, 0.7729], ["O", 0.8145, 0.2353, 0.6787], ["O", 0.5385, 0.7362, 0.9027], ["Zn", 0.8238, 0.4888, 0.9455], ["O", 0.4751, 0.5661, 0.8366], ["O", 0.6588, 0.3324, 0.6219], ["Tm", 0.973, 0.6372, 0.6438], ["Tm", 0.0232, 0.2534, 0.7684], ["Tm", 0.6384, 0.4766, 0.7048], ["Zn", 0.7869, 0.6012, 0.7603], ["Zn", 0.1532, 0.3186, 0.6359], ["O", 0.1976, 0.5931, 0.9073], ["O", 0.7182, 0.484, 0.7939], ["Tm", 0.5466, 0.2851, 0.7679], ["Tm", 0.4155, 0.8726, 0.7426], ["O", 0.8835, 0.8173, 0.9154], ["Tm", 0.7816, 0.9093, 0.7587], ["O", 0.0953, 0.1526, 0.6663], ["O", 0.9402, 0.4153, 0.7697], ["Zn", 0.1365, 0.5139, 0.6952], ["O", 0.8559, 0.5312, 0.7257], ["Tm", 0.8817, 0.0567, 0.6498], ["N", 0.5219, 0.338, 0.851], ["Tm", 0.1248, 0.6258, 0.7768], ["O", 0.8489, 0.176, 0.9648], ["Tm", 0.9576, 0.8751, 0.8739], ["Zn", 0.484, 0.3296, 0.6411], ["O", 0.932, 0.1573, 0.909], ["Zn", 0.4482, 0.7071, 0.8111], ["Tm", 0.3037, 0.8445, 0.6588], ["O", 0.3443, 0.1625, 0.9666], ["Zn", 0.6612, 0.5426, 0.8325], ["N", 0.6882, 0.8953, 0.6714], ["Tm", 0.3248, 0.139, 0.873], ["Zn", 0.5542, 0.8634, 0.6379], ["O", 0.0051, 0.0079, 0.9648], ["Tm", 0.2254, 0.2939, 0.6987], ["O", 0.6157, 0.2737, 0.7245], ["O", 0.8334, 0.6511, 0.6769], ["O", 0.1122, 0.6602, 0.6793], ["O", 0.9925, 0.9959, 0.6194], ["Tm", 0.0191, 0.3315, 0.9384], ["Zn", 0.6469, 0.0481, 0.6868], ["O", 0.815, 0.1215, 0.748], ["O", 0.6961, 0.4742, 0.9153], ["Zn", 0.4405, 0.5662, 0.7606], ["Tm", 0.552, 0.9303, 0.8712], ["O", 0.3974, 0.0554, 0.7542], ["Tm", 0.8474, 0.3874, 0.8142], ["O", 0.1129, 0.0974, 0.8632], ["O", 0.6642, 0.3264, 0.9664], ["N", 0.3573, 0.6968, 0.6264], ["O", 0.3339, 0.675, 0.965], ["Zn", 0.1484, 0.4321, 0.819], ["Tm", 0.6705, 0.6605, 0.9327], ["N", 0.9458, 0.2421, 0.8153], ["O", 0.18, 0.3346, 0.9645], ["Zn", 0.3875, 0.5525, 0.6468], ["O", 0.6441, 0.1946, 0.7982], ["Tm", 0.9723, 0.1898, 0.8629], ["O", 0.085, 0.3643, 0.7236], ["O", 0.3729, 0.2369, 0.9123], ["N", 0.5117, 0.5113, 0.6239], ["O", 0.8318, 0.1634, 0.6185], ["Zn", 0.7981, 0.2976, 0.6408], ["Tm", 0.8416, 0.3192, 0.7257], ["Zn", 0.3928, 0.3749, 0.8223], ["O", 0.4248, 0.0226, 0.8512], ["O", 0.1634, 0.8274, 0.9633], ["N", 0.1614, 0.8418, 0.7973], ["O", 0.8548, 0.4083, 0.8634], ["Tm", 0.0166, 0.7486, 0.7108], ["O", 0.2394, 0.1654, 0.7319], ["Tm", 0.6952, 0.6935, 0.6493], ["O", 0.7007, 0.848, 0.6172], ["Zn", 0.1633, 0.6571, 0.9444], ["Zn", 0.7433, 0.8429, 0.8272], ["N", 0.6368, 0.8749, 0.7984], ["Zn", 0.8465, 0.0098, 0.9413], ["Zn", 0.1572, 0.0117, 0.6437], ["O", 0.1932, 0.9465, 0.6824], ["O", 0.5546, 0.4855, 0.7469], ["O", 0.8288, 0.664, 0.9651], ["Tm", 0.0732, 0.5872, 0.8688], ["O", 0.5018, 0.4994, 0.9633], ["N", 0.8276, 0.7299, 0.8387], ["Zn", 0.2576, 0.8542, 0.8336], ["O", 0.9748, 0.4703, 0.6203], ["O", 0.8266, 0.665, 0.618], ["Tm", 0.4952, 0.8434, 0.9395], ["O", 0.1887, 0.7428, 0.7374], ["Zn", 0.6831, 0.4039, 0.8782], ["Tm", 0.3643, 0.5762, 0.8766], ["Zn", 0.3365, 0.3181, 0.9464], ["N", 0.9924, 0.4973, 0.9615], ["O", 0.1541, 0.4193, 0.861], ["N", 0.4523, 0.939, 0.6986], ["N", 0.2198, 0.4495, 0.6674], ["O", 0.3231, 0.1685, 0.6213], ["N", 0.2889, 0.5513, 0.7863], ["Tm", 0.3849, 0.1082, 0.7082], ["O", 0.1173, 0.8121, 0.8686], ["Zn", 0.569, 0.7657, 0.7009], ["O", 0.5341, 0.5862, 0.6836]]}, "definitions": "The barrier for holes is the channel's valence edge less the insulator's, and that for electrons is the insulator's conduction edge less the channel's. By our own rule, the glass's valence edge passes over one filled level for every 20 anions, which in oxides usually puts it 0.2 to 0.7 eV under the highest, and with nitrogen can put it further. Its conduction edge passes over up to as many empty levels that are spread over fewer than ten atoms.", "run_times": ["r²SCAN and HSE06 on the channel's crystal in our DFT code (8 atoms): 8 s on 16 vCPUs (Intel Xeon).", "melt, quench and vibrations of the glass with PET-MAD, 6 runs (115 atoms): 1,995 to 2,146 s each on 4 vCPUs (AMD EPYC).", "r²SCAN relaxation of the glass in our DFT code, 6 runs (115 atoms): 164 to 689 s each on 16 vCPUs (AMD EPYC, Intel Xeon).", "levels of the glass in our DFT code, once with HSE06 and twice with dielectric-dependent PBE0, 6 runs (115 atoms): 320 to 669 s each on 16 vCPUs (AMD EPYC, Intel Xeon).", "melt and quench of the insulator on the channel with PET-MAD, 10 runs (290 atoms): 926 to 1,637 s each on 16 vCPUs (AMD EPYC).", "r²SCAN relaxation of the stack in our DFT code, 10 runs (386 atoms): 389 to 880 s each on 16 vCPUs (AMD EPYC, Intel Xeon)."]}